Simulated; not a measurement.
{"formula": "AlN", "space_group": "P6_3mc", "property": "point defect", "of": {"defect": "C on N's site", "site": ["N", "2a", 0, 0, 0.3105]}, "method": {"name": "r²SCAN supercell at one k-point, searched from several starting structures in PBEsol, corrected for its size, and set against HSE06's band edges", "program": "VASP 6.6.1, with our DFT code for the band edges and the permittivity, and pydefect 0.10.1 for the correction", "known_error": "Twenty-four acceptors' levels were 0.26 eV from measured ones on average, and mostly too deep; formation energies were 0.5 eV off for Schottky and Frenkel pairs, nearly all in halides, and a like calculation of neutral oxygen vacancies was 0.8 eV off."}, "notes": ["Aligned by the mean electrostatic potential, HSE06's valence-band top lies 0.67 eV below r²SCAN's, and its conduction-band bottom 0.02 eV below r²SCAN's, whose gap is 4.66 eV with the supercell's settings. Unless it is said below, a deep level stays put while those edges move, so its depth changes by that edge's shift.", "The remaining notes are on the crystal's structure and ground state.", "A crystal with this formula and space group has been made, but this one began from another, predicted structure, and needn't have the same arrangement of atoms.", "The gap in r²SCAN is typically 20 to 30% too narrow, by our tests."], "caution": "Some of these results are doubtful; see the notes after them.", "values": {"host_band_gap_eV": 5.31, "stable_charges": [2, 1, 0, -1], "transition_levels": [{"charges": "+2/+1", "above_valence_band_eV": 0.2, "below_conduction_band_eV": 5.11}, {"charges": "+1/0", "above_valence_band_eV": 1.02, "below_conduction_band_eV": 4.29}, {"charges": "0/-1", "above_valence_band_eV": 1.97, "below_conduction_band_eV": 3.34}], "formation_energy_with_fermi_level_at_valence_band_top_eV": {"+3": 1.68, "+2": 0.99, "+1": 1.19, "0": 2.21, "-1": 4.17}, "formation_energy_with_fermi_level_in_mid_gap_eV": 1.52, "growth_for_these_energies": {"favours_the_defect": "most", "chemical_potentials_from_elements_at_0_K_eV": {"C": 0.0, "N": -2.85}, "in_equilibrium_with": ["elemental C", "solid Al₄C₃ from the Materials Project"]}, "unpaired_electrons": {"+2": 3, "+1": 2, "0": 1, "-1": 0}, "capture_of_a_carrier": {"charge_before": 0, "captures": "electron", "zero_phonon_line_eV": 3.34, "relaxation_energy_eV": 0.77, "mean_phonon_energy_meV": 83, "huang_rhys_factor": 9.3, "classical_barrier_to_nonradiative_capture_eV": 2.14, "emission_peak_if_radiative_eV": 2.57, "emission_width_at_300_K_eV": 0.62}}, "structure": {"cell": {"a": 3.097, "c": 10.034}, "sites": [["Al", "2a", 0, 0, 0], ["Al", "2b", "1/3", "2/3", 0.2489], ["N", "2a", 0, 0, 0.3105], ["N", "2b", "1/3", "2/3", 0.0605]], "relaxed_in": "r²SCAN", "starting_structure": "a calculated one from the Open Quantum Materials Database"}, "ground_state": {"method": "r²SCAN", "program": "our DFT code", "energy_above_hull_meV_per_atom": 13, "magnetic_order": "none"}, "notes_on_the_results": {"notes": ["Charges from +3 to −1 were calculated, in a supercell of 96 atoms whose images lie 10.0 Å apart. There, at one mean-value k-point, away from Γ, VASP relaxed 20 defect structures with PBEsol, and then, with r²SCAN, the best at each charge that the defect held. A relaxation stops, often at its first step in the second functional, once it is predicted to gain under 4 meV more in the first or 8 meV in the second, and that gain is counted. One that runs out of steps may have up to 50 meV left. The size correction (after Kumagai and Oba) uses a static permittivity of 7.9 to 8.5 by axis. Of two sites it is on the one that is lowest at a charge of −1, by 0.11 eV in PBEsol. Its other charges were started only there, and on another site its levels may differ.", "At a charge of −1, it has 4 Al at 1.90 Å, where N had 4 Al at 1.89 Å. At a charge of 0, with one unpaired electron and 53% of the atoms' spin on one C, it has 4 Al at 1.93 to 2.03 Å, where N had 4 Al at 1.89 Å. At a charge of +1, with two unpaired electrons and 52% of the atoms' spin on one C, it has 4 Al at 1.97 to 2.09 Å, where N had 4 Al at 1.89 Å. At a charge of +2, with three unpaired electrons and 49% of the atoms' spin on one C, it has 4 Al at 2.08 to 2.11 Å, where N had 4 Al at 1.89 Å.", "At a charge of +3 it or the atoms near it can rearrange, but the best such structure that was found misses being stable by 0.68 eV where it comes nearest: it has 1 N at 1.37 Å and 1 Al at 1.88 Å, where N had 4 Al at 1.89 Å (of which 3 Al are now 2.15 to 3.04 Å away), and lies 0.9 Å off the site, and one N atom has moved 0.8 Å towards the defect's site.", "At a charge of 0 the defect can capture an electron from the conduction-band bottom, which frees 3.34 eV. The atoms then move, by 1.1 amu^½ Å in mass-weighted distance, and give 0.77 eV to phonons, so the emission peaks at 2.57 eV. Of that relaxation, 0.22 eV is the correction for the cell's size, mostly for the ions' polarisation beyond it. The motion and its forces are only those within the cell. By the forces that set off that motion, the phonons' mean energy is 83 meV, and so the Huang–Rhys factor is 9.3. That makes the band 0.60 eV wide at half its height in the cold, and 0.62 eV at 300 K. The two states' parabolas cross 2.1 eV up, which is the classical barrier to capture without light. Any error in HSE06's gap passes into these energies. Stiff modes rule the phonons' mean energy, so the Huang–Rhys factor is a lower bound. In our tests in GaN, this method's emission peaks were 0.15 to 0.9 eV too low.", "That near the valence-band top, and at so high a charge, (+2/+1) may not lie in the gap at all, given the error of the correction for the cell's size.", "N₂ is taken as no richer than at 1000 K and 1 bar, and all else is at 0 K. With the Fermi level less than 1.13 eV below the conduction-band bottom its energy is below zero, so it would form until it had pushed the Fermi level back.", "The size correction reaches 1.9 eV, so the energy at a charge of +3 is less sure. The level (+2/+1) lies inside r²SCAN's own valence band, and would leave the gap if it moved with that edge to HSE06's. Each charge's spin was chosen at a k-point that splits degenerate levels, and in PBEsol unless another came close there, so a higher one may be the true one. Only the nearest neighbours are listed, so longer bonds may be left out. HSE06 often makes so wide a gap too narrow, by a few tenths of an eV or, in the widest, by over 2 eV, so levels may lie further from one edge or both than is given, and one just inside the true gap may be missed. The edges' error also passes into the formation energies of charged states, and of those with a shallow or localised carrier.", "The remaining notes are on the crystal's structure and ground state.", "The crystal lies 13 meV per atom above another structure of this formula, a measured one (COD 9008860) in space group P6_3mc too but with its atoms arranged differently."]}, "run_times": {"this_property": ["Our DFT code, r²SCAN single point (8 atoms, 192 k-points): 7 s on 4 vCPUs (AMD EPYC).", "Our DFT code, HSE06 single point (8 atoms, 72 k-points): 8 s on 16 vCPUs (AMD EPYC).", "Our DFT code, r²SCAN single point with band energies (8 atoms, 300 k-points, bands at 4 k-points): 7 s on 4 vCPUs (AMD EPYC).", "Our DFT code, r²SCAN DFPT Γ-point phonons, permittivity and Born charges with their ground state (8 atoms, 192 k-points, further k-points of its own for the field's response): 11 s on 16 vCPUs (AMD EPYC).", "pydefect, finite-size charge corrections, 24 runs: 2 to 3 s each on 4 vCPUs (AMD EPYC), summing to 55 s.", "Its runs, timed or not, include those on the perfect crystal, and any on an element, but not those behind its hull of competing phases."]}}